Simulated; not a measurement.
{"material": "amorphous SiO₂/largely crystalline HfO₂ with an oxide layer of 75% Ti and 25% Pr", "family": "dipole layers between amorphous silica and largely crystalline hafnia", "design": {"dopant": "Ti", "codopant": "Pr", "share": 25}, "added_cations_1e14_per_cm2": {"Pr": 1.81, "Ti": 5.44}, "method": "Learned potentials made this structure. NEP89 quenched the two films, and PET-MAD relaxed them, and then, with every mass set to 25 u, melted the middle of the stack at 5000 K, held it at 3200 K for 4.5 ps, cooled it to 1400 K in 9 ps and then to 100 K, and relaxed it. r²SCAN in our DFT code at 500 eV (PAW, Γ point, dipole correction) then relaxed it for up to 12 steps, towards 0.12 eV/Å. Atoms tagged 0 stayed where the potentials put them, and those tagged 2 moved as one body. The undoped stacks' and crystalline oxides' values were calculated beforehand in our DFT code, with the same PAW files. A threshold shift is the vacuum step of a blank, which is the same stack with a layer of HfO₂, less this stack's. The learned potential is poor for open 4f shells, so it melted La in place of Pr, and only the DFT relaxation tells the two apart. There Pr is trivalent, with its 4f electrons held in the core, so their levels are left out of the gap.", "check_against_measurements": "This method missed its check: for six elements, differences between mean shifts were 0.32 V off, where 0.25 was allowed and predicting no change gives 0.44. That supports a large change's direction, and not its size. The other quantities are unchecked. No measured shift was compared for Pr. Measured with Ti alone, in other stacks: about +0.25 V for 1 nm of its oxide (Maeng et al., Applied Physics Letters 96, 082905, 2010).", "limits": "There is no silicon channel, gate metal or fixed charge, and the layer was put at the interface by hand. The potentials have no explicit long-range electrostatics. PET-MAD's energies favour large dipoles more than r²SCAN's do, so it probably exaggerates differences between layers. The slab's free faces can set its gap. The melt's height is fixed by an assumed volume for each oxide, which the added thickness mostly repeats.", "note": "This is one small glass. Its step scatters from glass to glass by 0.6 to 1.2 V, depending on the layer, so only the mean of many is a prediction. A state's shares are as our DFT code divides it among the atoms, and another division would give other shares.", "caution": "Some of these results are doubtful; see the notes after them.", "zero_of_the_shifts": "The blank only adds HfO₂ to HfO₂, which should shift nothing, yet its vacuum step lies 0.26 ± 0.05 V from that of the stack with no layer, for an unknown cause. So the zero of these shifts is unsure by about that much, and those from the blank were mostly more negative than the measured ones. This layer's mean shift is negative from the blank and positive from the stack with no layer, so the calculation doesn't show which way it moves a threshold.", "threshold_shift_of_all_cells_V": {"mean": -0.144, "standard_error": 0.068, "cells": 127, "mean_from_the_stack_with_no_layer": 0.122}, "r2SCAN": {"vacuum_step_hafnia_less_silica_eV": -0.843, "slab_gap_eV": 3.331, "highest_filled_state_shares": {"O": 0.95, "Si": 0.0, "Hf": 0.03, "Pr": 0.0, "Ti": 0.02}, "lowest_empty_state_shares": {"O": 0.18, "Si": 0.02, "Hf": 0.0, "Pr": 0.0, "Ti": 0.78}, "threshold_shift_V": -0.745, "largest_force_left_eV_per_angstrom": 0.787, "dopants": {"Pr": {"effective_coordination_number": 5.74, "oxygen_bond_angstrom": 2.426, "share_of_its_oxygens_on_Si": 0.5, "share_of_its_oxygens_on_Hf": 0.3}, "Ti": {"effective_coordination_number": 4.47, "oxygen_bond_angstrom": 1.877, "share_of_its_oxygens_on_Si": 0.19, "share_of_its_oxygens_on_Hf": 0.74}}, "Si_O_Si_bridges": 44, "oxygens_on_one_Si": 8, "O_O_bonds": 0}, "structure_from_the_learned_potentials": {"cell_angstrom": [10.5, 10.5, 29.0], "elements": "O Si O O Si O O O O O O O Si Si O O Si Si O O Si O O O O O O Si Si O Si Si O Si Si Si O Si O O O Si Si O O O O O Si Si O O Si Si O O O O O O Si O O O O Si O O O O Si O O O O Hf O O Hf O O O O O O O Hf O O O O O O Hf O O O O Hf O O O Hf Hf O O Hf Hf O O O O O O O O Hf O Hf O Hf Hf O Hf O Hf O Hf O Hf Hf O Hf O O Hf O Hf Hf O O Hf O Hf O Pr O O O O O Ti O O O O O Ti O Ti Ti Pr O Ti O Ti O", "tags": "11101010001001110000010010011111101100010101111100010010000101001011001012222211221111222121212211221211112221111112122212222121211121212221121111111111111111111111111", "positions_angstrom": [[2.231, 5.415, 9.966], [2.922, 6.498, 10.929], [10.236, 1.784, 10.862], [10.174, 3.996, 5.219], [6.143, 1.555, 11.809], [6.128, 1.006, 5.696], [5.747, 1.578, 10.223], [4.032, 7.667, 8.32], [0.287, 7.834, 7.534], [8.171, 8.088, 7.884], [5.741, 0.043, 12.319], [9.475, 1.37, 5.61], [5.433, 10.312, 6.591], [2.86, 4.008, 9.456], [9.77, 8.584, 9.87], [9.206, 10.276, 11.766], [9.619, 8.668, 8.284], [2.504, 10.096, 6.852], [2.319, 4.42, 5.597], [2.261, 8.677, 6.05], [0.765, 8.012, 5.99], [6.823, 6.777, 9.942], [1.303, 0.606, 6.479], [10.314, 9.224, 5.379], [2.19, 6.601, 12.364], [5.412, 8.695, 6.273], [7.575, 3.194, 5.52], [1.857, 7.951, 13.201], [5.834, 9.266, 11.3], [3.76, 3.426, 10.692], [6.028, 6.45, 11.344], [8.789, 1.105, 10.908], [9.918, 4.276, 9.91], [4.936, 7.294, 7.016], [3.717, 2.902, 12.258], [0.402, 3.252, 10.691], [6.409, 2.52, 7.823], [6.594, 1.3, 8.884], [6.242, 6.45, 7.463], [1.58, 3.0, 9.577], [8.523, 5.543, 8.442], [8.785, 8.822, 11.146], [10.264, 0.127, 6.263], [8.127, 1.125, 9.432], [7.425, 7.47, 15.71], [1.474, 9.39, 12.458], [0.55, 7.481, 14.046], [4.637, 9.444, 10.212], [9.132, 2.937, 5.927], [0.816, 5.0, 5.851], [6.099, 10.469, 8.074], [5.781, 7.886, 12.114], [6.217, 2.586, 6.198], [9.75, 4.507, 8.316], [0.412, 3.773, 12.22], [9.269, 3.171, 7.531], [0.504, 5.069, 7.449], [4.152, 6.164, 6.139], [0.719, 6.55, 5.286], [2.554, 7.958, 10.335], [3.755, 4.588, 6.37], [5.286, 2.612, 12.622], [2.544, 9.824, 8.444], [3.454, 4.271, 7.934], [8.882, 7.578, 12.107], [7.463, 6.754, 8.456], [3.189, 3.968, 13.335], [7.745, 1.879, 11.914], [3.888, 0.28, 6.45], [4.923, 3.544, 5.871], [3.452, 8.796, 9.316], [9.679, 10.195, 7.726], [1.594, 7.957, 19.925], [2.744, 2.569, 21.761], [0.019, 2.561, 21.956], [4.149, 7.81, 22.252], [2.777, 0.812, 23.712], [8.028, 0.813, 23.713], [5.287, 4.499, 17.782], [1.522, 2.768, 15.45], [0.012, 6.057, 21.96], [8.023, 4.312, 23.727], [1.43, 2.56, 18.211], [6.894, 1.794, 17.571], [0.956, 6.201, 18.161], [4.022, 6.17, 18.133], [9.396, 4.308, 22.252], [2.773, 4.309, 23.722], [0.338, 0.806, 23.771], [4.481, 6.075, 10.978], [2.736, 6.055, 21.764], [9.035, 9.512, 18.252], [7.986, 6.055, 21.766], [7.822, 5.992, 19.638], [7.995, 2.571, 21.766], [0.019, 9.556, 21.953], [6.4, 0.749, 19.803], [8.986, 5.711, 17.933], [1.486, 2.56, 23.344], [8.025, 7.808, 23.717], [6.702, 7.824, 19.975], [5.584, 7.815, 23.781], [2.571, 6.103, 19.632], [0.111, 8.18, 18.576], [10.134, 8.093, 16.552], [9.227, 4.331, 20.11], [4.149, 4.312, 22.251], [6.737, 2.563, 23.348], [5.265, 9.56, 21.96], [9.133, 2.85, 17.926], [8.981, 0.84, 20.154], [6.521, 9.371, 17.783], [2.915, 1.479, 12.489], [6.736, 4.213, 19.388], [10.11, 0.952, 16.205], [0.334, 7.809, 23.776], [5.267, 7.799, 18.579], [5.588, 0.812, 23.774], [9.4, 7.806, 22.249], [5.582, 4.312, 23.78], [7.697, 9.707, 19.732], [4.154, 0.813, 22.248], [2.773, 7.808, 23.719], [6.732, 6.061, 23.352], [5.27, 2.564, 21.959], [7.781, 2.408, 19.452], [5.262, 6.063, 21.965], [1.611, 1.06, 16.8], [2.743, 9.559, 21.763], [10.497, 4.275, 18.537], [8.153, 9.153, 16.463], [8.804, 2.804, 14.81], [1.485, 9.556, 23.344], [6.71, 4.468, 16.284], [7.995, 9.559, 21.764], [2.864, 2.789, 19.666], [0.331, 4.307, 23.778], [9.406, 0.808, 22.246], [6.735, 9.56, 23.346], [3.5, 0.781, 19.985], [3.976, 7.787, 20.167], [1.481, 6.056, 23.348], [3.926, 4.48, 20.133], [5.114, 0.792, 18.053], [6.881, 5.408, 12.188], [0.053, 1.799, 13.814], [7.292, 9.279, 10.587], [9.283, 7.649, 20.047], [4.04, 4.05, 16.261], [1.41, 9.923, 18.361], [4.544, 2.7, 18.516], [8.477, 1.851, 16.276], [7.728, 0.266, 15.518], [3.583, 0.926, 16.778], [1.457, 4.376, 19.918], [3.188, 8.551, 13.949], [1.736, 0.274, 14.787], [0.321, 6.629, 15.619], [1.809, 5.634, 15.562], [2.714, 4.109, 15.125], [7.818, 5.827, 16.416], [9.043, 5.474, 12.764], [9.368, 5.601, 15.207], [2.77, 9.483, 19.649], [6.559, 6.323, 17.952], [2.736, 10.312, 13.425], [4.059, 9.41, 18.316]]}, "structure_after_r2SCAN": {"cell_angstrom": [10.5, 10.5, 29.0], "elements": "O Si O O Si O O O O O O O Si Si O O Si Si O O Si O O O O O O Si Si O Si Si O Si Si Si O Si O O O Si Si O O O O O Si Si O O Si Si O O O O O O Si O O O O Si O O O O Si O O O O Hf O O Hf O O O O O O O Hf O O O O O O Hf O O O O Hf O O O Hf Hf O O Hf Hf O O O O O O O O Hf O Hf O Hf Hf O Hf O Hf O Hf O Hf Hf O Hf O O Hf O Hf Hf O O Hf O Hf O Pr O O O O O Ti O O O O O Ti O Ti Ti Pr O Ti O Ti O", "tags": "11101010001001110000010010011111101100010101111100010010000101001011001012222211221111222121212211221211112221111112122212222121211121212221121111111111111111111111111", "positions_angstrom": [[2.262, 5.392, 10.132], [3.059, 6.537, 10.956], [10.187, 1.913, 10.91], [10.174, 3.996, 5.219], [6.116, 1.521, 11.807], [6.128, 1.006, 5.696], [5.741, 1.521, 10.225], [4.032, 7.667, 8.32], [0.287, 7.834, 7.534], [8.171, 8.088, 7.884], [5.543, 0.055, 12.374], [9.475, 1.37, 5.61], [5.433, 10.312, 6.591], [2.912, 4.047, 9.467], [9.722, 8.577, 9.867], [9.383, 10.292, 11.703], [9.619, 8.668, 8.284], [2.504, 10.096, 6.852], [2.319, 4.42, 5.597], [2.261, 8.677, 6.05], [0.765, 8.012, 5.99], [6.921, 6.92, 9.958], [1.303, 0.606, 6.479], [10.314, 9.224, 5.379], [2.824, 6.869, 12.527], [5.412, 8.695, 6.273], [7.575, 3.194, 5.52], [2.508, 8.255, 13.322], [5.793, 9.244, 11.362], [3.891, 3.43, 10.6], [6.077, 6.449, 11.285], [8.8, 1.086, 10.902], [9.959, 4.322, 9.907], [4.936, 7.294, 7.016], [3.82, 3.103, 12.212], [0.484, 3.307, 10.632], [6.409, 2.52, 7.823], [6.594, 1.3, 8.884], [6.242, 6.45, 7.463], [1.632, 3.016, 9.519], [8.523, 5.543, 8.442], [8.823, 8.828, 11.207], [10.264, 0.127, 6.263], [8.136, 1.15, 9.426], [7.38, 8.275, 15.304], [2.296, 9.603, 12.42], [1.207, 7.85, 14.173], [4.658, 9.387, 10.21], [9.132, 2.937, 5.927], [0.816, 5.0, 5.851], [6.099, 10.469, 8.074], [5.754, 7.836, 12.127], [6.217, 2.586, 6.198], [9.75, 4.507, 8.316], [0.653, 3.858, 12.124], [9.269, 3.171, 7.531], [0.504, 5.069, 7.449], [4.152, 6.164, 6.139], [0.719, 6.55, 5.286], [2.511, 7.925, 10.309], [3.755, 4.588, 6.37], [5.345, 2.646, 12.628], [2.544, 9.824, 8.444], [3.454, 4.271, 7.934], [8.938, 7.601, 12.179], [7.463, 6.754, 8.456], [3.444, 4.379, 13.081], [7.716, 1.747, 11.926], [3.888, 0.28, 6.45], [4.923, 3.544, 5.871], [3.437, 8.777, 9.322], [9.679, 10.195, 7.726], [1.83, 8.794, 19.473], [3.026, 3.417, 21.247], [0.301, 3.409, 21.441], [4.431, 8.658, 21.737], [3.059, 1.66, 23.198], [8.31, 1.661, 23.198], [5.416, 5.345, 17.412], [1.973, 3.043, 14.884], [0.294, 6.905, 21.446], [8.304, 5.16, 23.212], [1.789, 3.248, 17.721], [7.293, 2.494, 16.974], [1.152, 7.194, 17.607], [4.219, 7.085, 17.617], [9.677, 5.156, 21.737], [3.054, 5.157, 23.207], [0.62, 1.654, 23.256], [4.592, 6.092, 10.717], [3.018, 6.903, 21.25], [9.243, 10.406, 17.752], [8.268, 6.903, 21.251], [8.148, 6.781, 19.104], [8.277, 3.419, 21.251], [0.301, 10.404, 21.438], [6.673, 1.629, 19.27], [9.228, 6.464, 17.318], [1.768, 3.408, 22.829], [8.307, 8.656, 23.202], [6.973, 8.679, 19.452], [5.866, 8.663, 23.267], [2.802, 6.991, 19.112], [0.34, 9.102, 18.097], [10.146, 8.819, 16.151], [9.56, 5.193, 19.548], [4.43, 5.16, 21.736], [7.019, 3.411, 22.834], [5.547, 10.408, 21.445], [9.453, 3.644, 17.416], [9.269, 1.678, 19.66], [6.739, 10.228, 17.27], [2.924, 1.772, 12.539], [7.028, 4.992, 18.883], [10.526, 1.728, 15.882], [0.616, 8.657, 23.262], [5.525, 8.656, 18.07], [5.87, 1.66, 23.259], [9.682, 8.654, 21.734], [5.863, 5.16, 23.265], [7.936, 10.554, 19.236], [4.436, 1.662, 21.733], [3.055, 8.656, 23.204], [7.014, 6.909, 22.837], [5.552, 3.412, 21.444], [8.097, 3.23, 18.941], [5.544, 6.911, 21.45], [2.033, 1.669, 16.415], [3.025, 10.407, 21.248], [10.832, 5.067, 17.874], [8.352, 9.876, 15.974], [9.213, 3.488, 14.311], [1.767, 10.404, 22.829], [6.69, 5.271, 15.809], [8.277, 10.407, 21.249], [3.155, 3.604, 19.145], [0.613, 5.155, 23.263], [9.687, 1.656, 21.731], [7.017, 10.408, 22.831], [3.69, 1.623, 19.539], [4.236, 8.638, 19.666], [1.763, 6.904, 22.833], [4.234, 5.343, 19.538], [5.483, 1.595, 17.442], [6.889, 5.335, 12.064], [0.392, 1.843, 13.5], [7.302, 9.398, 10.806], [9.543, 8.491, 19.534], [3.974, 4.91, 15.971], [1.679, 10.728, 17.938], [4.832, 3.446, 17.989], [8.895, 2.578, 15.819], [8.34, 0.942, 14.871], [4.041, 1.611, 16.071], [1.756, 5.235, 19.272], [3.714, 8.914, 14.202], [1.944, 0.415, 14.704], [0.319, 7.113, 15.57], [1.181, 5.445, 15.753], [2.724, 4.646, 14.8], [7.836, 6.62, 15.901], [9.06, 5.352, 12.644], [9.315, 6.379, 14.734], [3.052, 10.307, 19.224], [6.768, 7.084, 17.562], [3.281, 10.643, 13.565], [4.328, 10.298, 17.884]]}, "notes_on_the_results": {"known_limit": "Where our DFT code holds a lanthanide's 4f shell in the core, it uses pslibrary's PAW files with an added f projector. That projector was set by agreement with VASP, so a repeat in VASP isn't wholly independent. "}, "run_times": ["melt and quench of 2 cells with the learned potential PET-MAD, 64 runs (167 atoms): 2,218 to 6,392 s each on 4 vCPUs (AMD EPYC, Intel Xeon).", "r²SCAN relaxation in our DFT code, 128 runs (167 atoms): 130 to 1,013 s each on 16 vCPUs (AMD EPYC, Intel Xeon).", "HSE06 single point in our DFT code, 4 runs (167 atoms): 500 to 757 s each on 16 vCPUs (AMD EPYC)."]}